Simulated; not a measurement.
{"subject": "Diffusion of one W adatom on Ta(110) under 3% of biaxial tension", "series": ["Adatoms on Ta(110) under 3% of biaxial tension, in which the adatom changes", "W adatoms on Ta(110), under strain, in which the biaxial strain changes"], "substrate": "The cell has Ta₆₄ and one adatom, in 11.75 × 11.75 Å at 109°, and is 22.5 Å high. It was cut from the bcc crystal (a = 3.294 Å in r²SCAN+rVV10), with close-packed rows along x, and its lowest 32 atoms are held. The clean slab was relaxed in each semilocal method, also from one random shake, which found nothing lower by over 0.02 eV. No other reconstruction was tried, whatever the real face does.", "method": {"r²SCAN+rVV10": "Plane-wave PAW in the DFT code, with a cutoff of 450 eV (the middle of a smooth one), 3 × 3 k-points centred on Γ, Gaussian smearing of 0.15 eV extrapolated to zero, and a dipole correction. Spin is collinear, with a free moment. Each site and saddle is converged to 0.03 eV/Å on DFT's own forces, and each saddle's DFT curvature along its path is negative or nearly zero, unless a doubt says otherwise. Forces had an SCF tolerance of 1e-6 eV an atom, which is looser than the default. Each energy had the default, and the program's search for lower electronic states.", "PBEsol": "Converged in the same way at its own lattice constant (-0.4%), with a cutoff of 420 eV. Its points began at r²SCAN+rVV10's, and it had no search of its own for other sites or paths.", "RPBE": "Converged in the same way at its own lattice constant (+1.4%), with a cutoff of 420 eV. Its points began at r²SCAN+rVV10's, and it had no search of its own for other sites or paths.", "search": "The learned potential PET-MAD-S v1.6.0, corrected to this case's 15 r²SCAN+rVV10 points, proposed the structures. From 7 unlike places it found 1 site and traced 2 paths between sites, and 1 exchange with one surface atom, of which DFT followed the lowest if it came within about 0.6 eV of the hops. Every energy here is DFT's, but which sites a saddle joins, and the stability of each point in other directions, rest on that corrected potential. An exchange that DFT didn't follow can still end far below the adatom's lowest site.", "left_out": "The energies have no zero-point or thermal part, and no spin–orbit coupling. The cell is neutral, and the surface has no defects but those named."}, "known_errors": ["No measurement on a strained, capped, alloyed or partly covered metal was compared. Against 87 measured barriers on flat faces, mostly of metals, r²SCAN+rVV10's median error is 26% (0.08 eV), more often too high than too low, which misses our mark of 20%. Between cases that share an adatom or a substrate and differ by over 0.1 eV, it has the right order in 169 of 186 pairs, with a mean error of 47% of the mean difference. The measurements have errors too, and those of different laboratories sometimes differ severalfold. On the 67 that all three have, the median errors are 25% in r²SCAN+rVV10, 26% in PBEsol and 19% in RPBE.", "Against 26 measured adsorption energies of metal atoms, nearly all on metals, r²SCAN+rVV10's median error is 26% (0.53 eV; always guessing the measured median gives 15%), and it binds too strongly in 21. That misses our mark of 10%.", "A harder search from other starts, begun on another potential, was made for 24 random cases of this sort. It changed none of 31 barriers by over 0.03 eV, and 2 more had a value in only one of the searches. Rearranged structures are only met by chance, and it met one over 0.1 eV below the usual search's lowest in 1 of those cases. In one its lowest site was 1.6 eV (20%) higher.", "In 15 random cases on flat metals, two more layers with a finer k-mesh and more vacuum changed barriers by a mean of 0.01 eV (2% of their mean size) and at most 0.03 eV, and adsorption energies by a mean of 0.04 eV (1% or less of their mean size) and at most 0.14 eV. In 1 case the larger cell gave no barrier. In one more the two cells' lowest sites were unlike structures, 2.8 eV apart.", "In 11 random cases on flat metals, a wider cell changed barriers by a mean of 0.01 eV (3% of their mean size) and at most 0.07 eV, and adsorption energies by a mean of 0.04 eV (1% of their mean size) and at most 0.11 eV. In one more the two cells' lowest sites were unlike structures, 1.1 eV apart."], "meanings": "An adsorption energy is from the clean slab and the free atom, and is negative where the atom binds. A barrier for hopping is the highest saddle on the lowest route that was found from the adatom's lowest site to a copy of it, less that site's energy. A structure counts as rearranged, and not as a site, if an atom of the slab has left its place, or if the adatom lies over 2 Å below where it would touch the slab from above (by covalent radii).", "doubts": ["Some of these results are doubtful; see the notes after them."], "energies_eV": {"barrier for hopping, in the easiest direction": {"r²SCAN+rVV10": 0.939, "PBEsol": 0.936, "RPBE": 0.882}, "adsorption energy": {"r²SCAN+rVV10": -6.599, "PBEsol": -7.372, "RPBE": -6.172}}, "agreement_between_methods": ["The barrier for hopping spans 0.057 eV among these 3 methods, or 6% of their mean size.", "The adsorption energy spans 1.200 eV among these 3 methods, or 18% of their mean size.", "They agree on the sign of each energy that more than one of them gives."], "rates_per_second": {"about": "At 25, 100, 250 and 400 °C, for crossing one copy of that saddle from the site that its barrier counts from, by transition-state theory with no tunnelling or recrossing. Every method takes r²SCAN+rVV10's prefactors, which treat the adatom alone, on a held slab, as a quantum harmonic oscillator. The prefactors haven't been checked against measurements, and an error of 0.1 eV in a barrier changes a rate 49-fold at 25 °C and 5.6-fold at 400 °C.", "hopping, in the easiest direction": {"prefactor": "2.6e12, 2.6e12, 2.6e12, 2.6e12 (from vibrations of 2.6, 3.4 and 4.4 THz at the site, and 3.1 and 4.8 THz across the saddle)", "r²SCAN+rVV10": "3.5e-4, 5.4e-1, 2.3e3, 2.4e5", "PBEsol": "3.9e-4, 6.0e-1, 2.5e3, 2.6e5", "RPBE": "3.2e-3, 3.2e0, 8.3e3, 6.5e5", "fastest_over_slowest": "9.2, 5.9, 3.5, 2.7"}}, "routes_in_r²SCAN+rVV10": {"barrier for hopping, in the easiest direction": "Routes of this height span the whole plane. On the corrected potential one of them has 1 move, of 2.9 Å, and advances by (-2.9, 0.0) Å."}, "sites_and_saddles_in_r²SCAN+rVV10": {"lowest site": {"place": "a long bridge (the lattice's own site)", "nearest_neighbours_A": "2 Ta at 2.50, 2 Ta at 2.70", "height_over_the_clean_slab's_outermost_atom_A": 1.52, "most_displaced_atom_of_the_slab": "Ta, by 0.24 Å", "adatom's_Bader_charge_e": -0.75, "adatom's_Hirshfeld_moment_muB": 0.01, "change_in_the_work_function_eV": -0.28, "atoms_around_the_adatom_A": "W 0.00 0.00 0.00; Ta 1.11 1.57 -1.60; Ta -1.11 -1.57 -1.60; Ta 1.88 -1.33 -1.42; Ta -1.88 1.33 -1.42; Ta 0.00 0.00 -3.67"}, "saddle of the hop": {"energy_over_the_lowest_site_eV": 0.939, "place": "a short bridge", "nearest_neighbours_A": "2 Ta at 2.43", "height_over_the_clean_slab's_outermost_atom_A": 1.8, "most_displaced_atom_of_the_slab": "Ta, by 0.25 Å", "adatom's_Bader_charge_e": -0.6, "adatom's_Hirshfeld_moment_muB": 0.57, "cell's_moment_muB": 0.78, "change_in_the_work_function_eV": -0.34, "adatom's_rough_share_of_the_motion_along_the_path": 0.9, "atoms_around_the_adatom_A": "W 0.00 0.00 0.00; Ta 0.55 -1.47 -1.85; Ta -0.55 1.47 -1.85; Ta 2.28 1.26 -1.67; Ta -2.28 -1.26 -1.67; Ta 3.52 -1.42 -1.77; Ta -3.52 1.42 -1.77"}}, "clean_surface": {"work_function_eV": {"r²SCAN+rVV10": 4.86, "PBEsol": 4.77, "RPBE": 4.53}, "top_layer's_d_band_centre_from_the_Fermi_level_eV": {"r²SCAN+rVV10": {"Ta": 1.22}}}, "free_atom": {"moment_muB": {"r²SCAN+rVV10": 6.0, "PBEsol": 6.0, "RPBE": 6.0}, "note": "Each is that method's lowest state, while the real atom has 4 unpaired electrons (by ASE's table)."}, "notes_on_the_results": {"doubts": ["For the lowest site, the program warned in r²SCAN+rVV10 that it couldn't confirm the electronic state as the lowest."]}, "run_times": ["r²SCAN+rVV10 relaxation of a bulk metal in the DFT code (1 atoms): 12 s on 8 vCPUs (AMD EPYC).", "r²SCAN+rVV10 relaxation of a clean slab (64 atoms): 2,975 s on 16 vCPUs (AMD EPYC).", "search for sites and paths on the learned potential PET-MAD-S v1.6.0 (65 atoms): 117 s on 8 vCPUs (AMD EPYC).", "r²SCAN+rVV10 single points that steer the search in the DFT code, 4 runs (65 atoms): 879 to 1,667 s each on 16 vCPUs (AMD EPYC, Intel Xeon Platinum 8488C).", "search for sites and paths on the learned potential PET-MAD-S v1.6.0, corrected to the DFT points so far, 2 runs (65 atoms): 250 to 256 s each on 8 vCPUs (AMD EPYC).", "r²SCAN+rVV10 points that settle a minimum, and its search for lower states, in the DFT code (65 atoms): 12,804 s on 16 vCPUs (Intel Xeon).", "r²SCAN+rVV10 points that settle a saddle, and its search for lower states, in the DFT code (65 atoms): 126 s on one H100.", "r²SCAN+rVV10 single point of a clean slab, with the search for lower states, in the DFT code (64 atoms): 5,454 s on 16 vCPUs (Intel Xeon).", "r²SCAN+rVV10 states of a free atom in the DFT code (1 atoms): 31 s on 8 vCPUs (AMD EPYC).", "r²SCAN+rVV10 single points for the adatom's vibrations in the DFT code (65 atoms): 1,387 s on 16 vCPUs (AMD EPYC).", "r²SCAN+rVV10 single points for the adatom's vibrations in the DFT code (65 atoms): 78 s on one H100.", "PBEsol relaxation of a bulk metal in the DFT code (1 atoms): 8 s on 8 vCPUs (AMD EPYC).", "PBEsol relaxation of a clean slab, 2 runs (64 atoms): 25 to 682 s each on 16 vCPUs (AMD EPYC, Intel Xeon).", "PBEsol single point of a clean slab, with the search for lower states, in the DFT code (64 atoms): 554 s on 16 vCPUs (AMD EPYC).", "PBEsol states of a free atom in the DFT code (1 atoms): 13 s on 8 vCPUs (AMD EPYC).", "PBEsol points that settle a minimum, and its search for lower states, in the DFT code (65 atoms): 632 s on 16 vCPUs (AMD EPYC).", "PBEsol points that settle a saddle, and its search for lower states, in the DFT code (65 atoms): 53 s on one H100.", "RPBE relaxation of a bulk metal in the DFT code (1 atoms): 9 s on 8 vCPUs (AMD EPYC).", "RPBE relaxation of a clean slab, 2 runs (64 atoms): 85 to 643 s each on 16 vCPUs (AMD EPYC, Intel Xeon).", "RPBE single point of a clean slab, with the search for lower states, in the DFT code (64 atoms): 611 s on 16 vCPUs (AMD EPYC).", "RPBE states of a free atom in the DFT code (1 atoms): 13 s on 8 vCPUs (AMD EPYC).", "RPBE points that settle a minimum, and its search for lower states, in the DFT code (65 atoms): 1,829 s on 16 vCPUs (AMD EPYC).", "RPBE points that settle a saddle, and its search for lower states, in the DFT code (65 atoms): 59 s on one H100."]}